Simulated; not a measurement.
{"formula": "Pr2ZrS5", "space_group": "Pnma", "property": "lattice thermal conductivity", "of": {"temperature_K": 600}, "method": {"name": "the phonons' Boltzmann equation with three-phonon, four-phonon and isotope scattering, and wave-like tunnelling between branches, on forces from r²SCAN", "program": "Our DFT code, phono3py 4.13 and FourPhonon 1.3, with our own scripts for the force constants", "known_error": "In our test of r²SCAN near 300 K on 44 crystals that are bonded in three dimensions, it lay typically 13% above single crystals' measured values and 50% above polycrystals', and one in ten was off by a factor of 2."}, "notes": ["The crystal is taken as perfectly ordered, and any mixing of its elements on one kind of site, as in a solid solution, would usually lower the conductivity, and greatly if their masses differ widely.", "The conductivity is a mean over directions, for the perfect lattice as it is at 0 K, whether or not that survives to this temperature.", "The force constants were fitted to the forces in 46 randomly displaced supercells, with Born charges found by perturbation theory in our DFT code with r²SCAN.", "The strongest bonds set the cubic forces' share, which says little of a loosely held atom.", "The carriers' medians are weighted by the heat that each mode carries, and that of the free path needn't be the product of the other two. These medians follow whichever modes still carry the heat, so more scattering can raise them.", "Branches are counted from the lowest at each wavevector.", "The phonons' mesh has 175 wavevectors, and a listed mode's share of the heat is that of all its equivalent wavevectors together. The modes nearest Γ also stand for the longer waves that the mesh misses, so their shares, and those of the lowest frequencies, depend on the mesh.", "Tunnelling between branches is in the conductivity, and is left out of the shares of the heat and of the medians.", "The 4f levels of Pr, which scatter phonons and hold heat in a real crystal, are left out.", "An element's sites are numbered in the order in which the structure lists them.", "Wavevectors q are in the reciprocal axes of the conventional cell.", "Our tests of these vibrations against measurement had no crystal with a partly filled 4f shell in the core.", "The remaining notes are on the crystal's structure and ground state.", "Pr is calculated as trivalent, with its 4f electrons held in the core, so their moment and levels are left out. Its PAW file is pslibrary's, regenerated with an added f projector that was set by agreement with VASP.", "The gap in r²SCAN is typically 20 to 30% too narrow, by our tests."], "values": {"conductivity_W_per_m_K": 1.5, "conductivity_by_axis_W_per_m_K": {"a": 1.2, "b": 1.8, "c": 1.5}, "isotopically_pure_conductivity_W_per_m_K": 1.5, "conductivity_in_100_nm_grains_W_per_m_K": 1.2, "conductivity_by_axis_within_one_100_nm_grain_W_per_m_K": {"a": 0.97, "b": 1.5, "c": 1.2}, "frequency_below_which_heat_is_carried_in_100_nm_grains_cm-1": {"50%": 54, "90%": 144}, "percent_of_heat_by_the_lowest_three_branches_in_100_nm_grains": 60, "lattice_thermal_diffusivity_mm2_per_s": 0.8, "isochoric_heat_capacity_MJ_per_m3_K": 1.85, "heat_carriers": {"median_free_path_nm": 16, "median_speed_km_per_s": 2.6, "median_lifetime_ps": 5.3, "percent_of_heat_capacity_that_carries_half_the_heat": 0.61}, "frequency_below_which_heat_is_carried_cm-1": {"50%": 46, "90%": 130}, "percent_of_heat_by_frequency_cm-1": {"0 to 20": 7, "20 to 40": 34, "40 to 60": 25, "60 to 80": 9, "80 to 100": 7, "100 to 120": 5, "120 to 140": 4, "140 to 160": 2, "160 to 180": 1, "180 to 200": 0, "over 200": 5}, "percent_of_heat_by_branch": {"1": 27, "2": 21, "3": 20, "4": 2, "5": 3, "6": 1, "7 to 96": 26}, "modes_that_carry_the_most_heat": [{"branch": 3, "at": "q = (0, 1/5, 0)", "equivalent_wavevectors": 2, "frequency_cm-1": 46, "speed_km_per_s": 5.1, "lifetime_ps": 13, "percent_of_heat": 4.5}, {"branch": 3, "at": "q = (0, 0, 1/7)", "equivalent_wavevectors": 2, "frequency_cm-1": 33, "speed_km_per_s": 4.9, "lifetime_ps": 12, "percent_of_heat": 3.0}, {"branch": 3, "at": "q = (1/5, 0, 0)", "equivalent_wavevectors": 2, "frequency_cm-1": 25, "speed_km_per_s": 4.0, "lifetime_ps": 21, "percent_of_heat": 2.8}, {"branch": 1, "at": "q = (1/5, 1/5, 1/7)", "equivalent_wavevectors": 8, "frequency_cm-1": 30, "speed_km_per_s": 2.4, "lifetime_ps": 12, "percent_of_heat": 2.6}, {"branch": 1, "at": "q = (1/5, 0, 0)", "equivalent_wavevectors": 2, "frequency_cm-1": 15, "speed_km_per_s": 2.6, "lifetime_ps": 46, "percent_of_heat": 2.5}, {"branch": 3, "at": "q = (1/5, 0, 1/7)", "equivalent_wavevectors": 4, "frequency_cm-1": 39, "speed_km_per_s": 3.9, "lifetime_ps": 9.4, "percent_of_heat": 2.4}, {"branch": 1, "at": "q = (0, 0, 1/7)", "equivalent_wavevectors": 2, "frequency_cm-1": 17, "speed_km_per_s": 2.5, "lifetime_ps": 39, "percent_of_heat": 2.4}, {"branch": 1, "at": "q = (1/5, 0, 1/7)", "equivalent_wavevectors": 4, "frequency_cm-1": 24, "speed_km_per_s": 2.8, "lifetime_ps": 17, "percent_of_heat": 2.2}], "heat_capacity_weighted_anharmonic_linewidth_percent_of_frequency": 3.8, "cubic_forces_at_classical_thermal_displacements_percent_of_harmonic": 22, "four_phonon_percent_of_heat_carrying_phonons_scattering": 6, "tunnelling_percent_of_conductivity": 22}, "structure": {"cell": {"a": 11.704, "b": 8.072, "c": 7.43}, "sites": [["Pr", "8d", 0.1754, 0.0007, 0.0382], ["Zr", "4c", 0.4919, 0.25, 0.0742], ["S", "4c", 0.2058, 0.25, 0.3248], ["S", "4c", 0.3153, 0.25, 0.8457], ["S", "4c", 0.4955, 0.25, 0.4424], ["S", "8d", 0.0836, 0.0348, 0.6661]], "relaxed_in": "r²SCAN", "starting_structure": "a calculated one from the Materials Project"}, "ground_state": {"method": "r²SCAN", "program": "our DFT code", "energy_above_hull_meV_per_atom": 0, "magnetic_order_without_4f_moments": "none"}, "notes_on_the_results": {"notes": ["The conductivity would be 5% higher without four-phonon scattering, and unchanged in the relaxation-time approximation.", "Our own correction for the longest sound waves, which phono3py's mesh samples poorly, gives 13% of the conductivity.", "The grains' walls are taken to scatter every phonon. The conductivity in grains includes 0.33 W/(m K) of tunnelling, which was calculated again with the walls' scattering added to the modes' widths. The values by axis within one grain include tunnelling.", "Tunnelling isn't calculated again for the mean values without four-phonon scattering and with one isotope of each element, but is held at 0.33 W/(m K).", "By the fitted force constants, the lowest optical mode at Γ is 56 cm⁻¹, moving the atoms mostly along c, with 83% of its kinetic energy on Pr and 16% on S; and the lowest mode of the waves that double the cell, at q = (1/2, 0, 0), is 34 cm⁻¹, moving the atoms mostly along c, with 63% of its kinetic energy on Pr, 25% on S (11% on S4) and 12% on Zr. Under 40 cm⁻¹ the fit can be off by tens of cm⁻¹, and can hide a weak instability. A mode can be low because its atoms are heavy, so these shares needn't show which atom is held most loosely.", "A separate calculation of its harmonic spectrum, by frozen waves, found no imaginary mode at its own wavevectors."]}, "run_times": {"this_property": ["Drawing of randomly displaced supercells: 2 s on 4 vCPUs (AMD EPYC).", "Our DFT code, r²SCAN single point, 50 runs: from 17 s (96 atoms, 4 k-points) to 3.0 min (160 atoms, 2×2×2 k-mesh) on 16 vCPUs, summing to 36 min.", "Our DFT code, r²SCAN DFPT permittivity and Born charges with their ground state (32 atoms, 36 k-points, 144-point k-mesh for the field's response in a reduced basis): 5.7 min on 16 vCPUs (AMD EPYC).", "phono3py and FourPhonon, phonon Boltzmann transport with three-phonon scattering and randomly sampled four-phonon processes, after a fit of force constants to given forces (32 atoms, 175 three-phonon q-points): 5.3 min on 16 vCPUs (AMD EPYC).", "Together these used 13 vCPU-hours."]}}